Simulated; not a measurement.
{"material": "amorphous Ge₁₄Te₇₃Se₁₃", "family": "infrared chalcogenide glasses", "design": {"base": "Te", "second": "Ge", "second_percent": 14, "third": "Se", "third_percent": 13, "fourth": null, "fourth_percent": 0}, "nominal_atomic_percent": {"Ge": 14.0, "Se": 13.0, "Te": 73.0}, "method": "One cell of this glass, which learned potentials quenched from the melt and DFT then relaxed. One cell's values scatter about the glass's. The melts were cooled under a load, which was chosen to bring six trial glasses near their measured densities. So fast a quench leaves more disorder than a real glass has, and the composition may really crystallise or unmix. VASP then calculated the cells in r²SCAN+rVV10 at one k-point, without spin. A cell counts as relaxed if no force is over 0.15 eV/Å. A learned potential proposes how the ions follow a strain or a field, and directions in which it slides are pinned. That can leave one cell's modulus a fifth too high. The moduli are Voigt's averages, an upper bound. Neighbours are counted within 0.4 Å of the sum of their covalent radii but not across four-membered rings, and their means are over the atoms. The mean bond length averages each kind of bond's median. The formation energy is from the elements' crystals and molecules, whose runs had their own cutoff and k-meshes, with no correction. The electrons' responses are plain r²SCAN's. The spectrum is of independent electrons on a finer mesh, with the empty bands raised by HSE06's shift. Tauc's line is fitted where α is 100,000 to 400,000 per cm. The index is at 1550 nm, from that spectrum alone. The index leaves out the defects' absorption, below the Tauc gap or under 0.25 eV in r²SCAN. A nearly gapless cell's index can be a fifth from the others'.", "check_against_measurements": {"summary": "Against measurements on chalcogenide films and glasses, this method's mean error, and its root-mean-square error in a change, were: density 3% low and 4% (32 cases, and 1 with no value); Young's modulus 14% low and 20% (32 cases); index 7% high and 11% (18 cases); dielectric constant κ 4% high and 24% (8 cases, and 2 with no value); Tauc gap 22% low and 29% (27 cases). Over amorphous materials of all sorts, they were 1% high and 2% for 50 bond lengths, and 1% high and 13% for 53 coordination numbers. Between like materials the Tauc gap did no better than predicting no change. There were too few cases to judge dielectric constant κ. No formation energy or thermal conductivity was compared.", "properties": {"density": {"bar": "met", "least_change_taken_as_resolved": "10%"}, "Young's modulus": {"bar": "missed, with an error in a change of 20%, against a bar of 13% and 44% for predicting no change", "least_change_taken_as_resolved": "22%"}, "refractive index": {"bar": "missed, with an error in a change of 11%, against a bar of 3.5% and 22% for predicting no change", "least_change_taken_as_resolved": "13%"}, "mean bond length": {"bar": "missed, with an error in a change of 2.7% among films, against a bar of 2% and 22% for predicting no change", "least_change_taken_as_resolved": "4%"}, "mean coordination number": {"bar": "missed, with an error in a change of 13% (15% among films), against a bar of 10% and 69% for predicting no change", "least_change_taken_as_resolved": "17%"}}, "failed": {"Tauc gap, between like materials": "an error in a change of 29%, against a bar of 9% and 24% for predicting no change"}}, "atoms_in_the_cell": {"Ge": 14, "Se": 13, "Te": 73}, "density_g_per_cm3": 5.393, "youngs_modulus_gpa": 20.238, "mean_coordination": 2.4, "mean_bond_length_angstrom": 2.692, "formation_energy_ev_per_atom": 0.047, "bulk_modulus_gpa": 15.52, "shear_modulus_gpa": 7.889, "failures": [], "structure_from_the_learned_potential": {"cubic_cell_side_angstrom": 15.06, "positions_angstrom": {"Ge": [[8.938, 2.575, 3.868], [7.684, 4.009, 6.55], [4.78, 6.407, 15.031], [4.697, 9.748, 14.359], [13.804, 2.661, 8.98], [11.272, 7.136, 0.021], [2.918, 6.224, 3.136], [6.032, 7.663, 1.716], [2.803, 0.213, 12.666], [8.073, 5.078, 0.494], [4.338, 4.901, 6.053], [1.638, 14.549, 3.126], [13.613, 5.931, 1.382], [14.116, 2.009, 5.502]], "Se": [[9.84, 4.168, 5.539], [4.001, 4.227, 3.793], [7.6, 6.134, 2.594], [4.366, 2.88, 7.35], [11.327, 5.878, 2.059], [5.986, 4.439, 14.528], [14.518, 0.39, 8.768], [14.553, 3.829, 7.02], [14.436, 11.907, 1.612], [6.478, 5.988, 6.085], [4.213, 2.066, 12.999], [13.157, 6.014, 14.055], [4.776, 7.727, 13.079]], "Te": [[7.531, 14.224, 12.991], [0.892, 6.721, 4.704], [9.687, 7.31, 5.099], [1.469, 1.742, 4.612], [9.798, 11.546, 7.201], [4.212, 11.545, 12.528], [11.732, 2.663, 12.294], [9.094, 2.662, 0.937], [0.258, 12.991, 5.374], [0.936, 12.786, 10.594], [6.951, 11.737, 12.01], [4.029, 4.238, 11.304], [4.789, 13.507, 5.607], [6.18, 0.558, 10.825], [6.759, 1.929, 5.281], [6.922, 9.85, 0.637], [2.543, 14.322, 6.899], [2.684, 9.902, 0.965], [0.261, 9.344, 8.305], [14.69, 8.69, 13.511], [14.773, 14.438, 1.233], [12.565, 2.501, 3.463], [9.04, 2.379, 13.009], [12.978, 10.78, 7.514], [8.849, 0.521, 7.638], [11.232, 3.003, 9.069], [12.454, 2.205, 15.048], [3.543, 14.177, 10.431], [2.111, 11.356, 8.514], [0.241, 0.509, 12.454], [12.982, 12.163, 3.72], [7.01, 10.637, 4.477], [14.425, 8.311, 2.117], [3.812, 12.21, 3.305], [6.073, 1.544, 1.275], [11.741, 8.239, 8.808], [6.965, 14.368, 2.633], [9.107, 6.725, 13.774], [12.104, 9.603, 0.593], [14.973, 3.596, 11.16], [11.961, 13.244, 13.364], [2.369, 5.781, 0.628], [4.691, 9.113, 9.873], [12.883, 0.099, 6.771], [10.832, 8.597, 11.728], [0.159, 2.425, 15.003], [4.862, 6.456, 9.354], [14.643, 6.28, 10.232], [7.799, 3.63, 9.154], [2.576, 3.25, 9.209], [2.665, 6.708, 6.916], [12.127, 6.859, 6.255], [3.576, 13.769, 14.684], [1.854, 10.802, 4.676], [3.234, 0.991, 1.287], [8.537, 9.268, 8.264], [10.994, 14.551, 0.781], [1.479, 7.282, 11.939], [10.599, 0.517, 4.209], [13.084, 9.498, 4.829], [4.467, 8.276, 3.658], [5.994, 9.912, 7.319], [6.888, 13.954, 8.683], [0.009, 4.009, 2.438], [10.293, 11.102, 13.81], [10.014, 12.352, 10.027], [7.901, 6.263, 9.952], [10.83, 6.076, 10.484], [12.679, 11.832, 10.576], [10.57, 0.16, 9.821], [9.72, 10.088, 4.403], [8.637, 12.922, 0.831], [1.151, 11.004, 13.932]]}}, "structure_relaxed_by_dft": {"cubic_cell_side_angstrom": 15.179, "positions_angstrom": {"Ge": [[9.052, 2.68, 3.911], [7.771, 4.09, 6.727], [4.816, 6.479, 15.163], [4.638, 9.833, 14.494], [13.952, 2.703, 9.001], [11.297, 7.126, 0.011], [3.044, 6.264, 3.228], [6.122, 7.722, 1.697], [3.017, 0.214, 12.84], [8.127, 5.149, 0.338], [4.396, 4.885, 6.191], [1.461, 14.531, 3.138], [13.57, 5.971, 1.512], [14.216, 1.954, 5.551]], "Se": [[9.955, 4.125, 5.766], [4.051, 4.232, 3.923], [7.831, 6.236, 2.445], [4.355, 2.829, 7.459], [11.256, 5.968, 2.112], [6.022, 4.516, 14.6], [14.597, 0.405, 8.861], [14.74, 3.808, 7.011], [14.366, 12.096, 1.51], [6.526, 6.035, 6.245], [4.608, 1.952, 13.076], [13.205, 5.909, 14.315], [4.739, 7.812, 13.209]], "Te": [[7.467, 14.137, 12.927], [1.018, 6.903, 4.739], [9.731, 7.354, 5.259], [1.478, 1.517, 4.741], [9.856, 11.62, 7.272], [4.075, 11.578, 12.63], [12.119, 2.633, 12.334], [9.287, 2.802, 0.599], [0.033, 12.994, 5.214], [0.942, 13.075, 10.797], [6.789, 11.697, 11.899], [4.145, 4.191, 11.495], [4.638, 13.7, 5.725], [6.25, 0.564, 10.895], [6.863, 2.008, 5.427], [6.898, 9.971, 0.616], [2.31, 14.257, 7.012], [2.665, 9.956, 1.034], [0.272, 9.666, 8.21], [14.846, 8.788, 13.526], [14.768, 14.613, 1.154], [12.682, 2.418, 3.482], [9.413, 2.068, 13.088], [12.968, 10.857, 7.521], [8.854, 0.81, 7.66], [11.407, 3.203, 9.285], [12.751, 1.91, 15.073], [3.641, 14.352, 10.522], [2.132, 11.67, 8.686], [0.493, 0.696, 12.58], [12.918, 12.302, 3.609], [7.256, 10.569, 4.52], [14.454, 8.362, 2.152], [3.697, 12.353, 3.406], [6.151, 1.488, 1.516], [11.837, 8.181, 8.794], [7.13, 14.511, 2.933], [9.157, 6.777, 13.772], [12.091, 9.621, 0.47], [15.079, 3.759, 11.146], [11.876, 13.142, 13.572], [2.453, 5.735, 0.729], [4.794, 9.283, 9.931], [12.876, 0.144, 6.878], [11.391, 9.182, 11.381], [0.263, 2.547, 15.085], [4.774, 6.534, 9.596], [14.802, 6.419, 10.164], [7.878, 3.779, 9.343], [2.667, 3.307, 9.364], [2.745, 6.728, 7.017], [12.381, 6.76, 5.764], [3.661, 13.836, 14.888], [1.79, 10.831, 4.706], [3.419, 0.888, 1.44], [8.609, 9.29, 8.194], [11.091, 14.502, 1.002], [1.518, 7.397, 11.9], [10.704, 0.505, 4.315], [13.222, 9.295, 4.786], [4.623, 8.319, 3.703], [5.999, 9.851, 7.401], [7.065, 14.153, 8.656], [15.118, 4.134, 2.483], [10.121, 11.095, 14.032], [9.905, 12.703, 9.998], [7.797, 6.436, 10.092], [10.797, 6.37, 10.746], [12.486, 11.975, 10.709], [10.747, 0.347, 9.756], [9.942, 9.992, 4.317], [8.692, 13.04, 1.062], [1.117, 11.05, 14.117]]}}, "run_times": ["melt and quench on a learned NEP in LAMMPS, and an anneal on PET-MAD-S 1.6, 6 runs (100 atoms): 1,071 to 1,111 s each on 4 vCPUs (AMD EPYC).", "r²SCAN+rVV10 relaxation in VASP, 6 runs (100 atoms): 814 to 2,144 s each on 16 vCPUs (AMD EPYC, Intel Xeon).", "a step, with no result, 4 runs: 79 to 95 s each on 16 vCPUs (AMD EPYC, Intel Xeon).", "r²SCAN+rVV10 elastic constants in VASP, 6 runs (100 atoms): 1,236 to 1,979 s each on 16 vCPUs (AMD EPYC, Intel Xeon).", "HSE06 levels in VASP, 4 runs (100 atoms): 232 to 269 s each on 16 vCPUs (AMD EPYC, Intel Xeon).", "r²SCAN optical spectrum in VASP, 4 runs (100 atoms): 543 to 850 s each on 16 vCPUs (AMD EPYC, Intel Xeon)."]}